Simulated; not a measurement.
{"formula": "NaBr", "space_group": "Fm-3m", "property": "sound speeds, the Debye temperature, and rough estimates of the thermal conductivity", "method": {"name": "Christoffel's equation for sound, starting from the crystal as relaxed in r²SCAN+D3", "program": "dft", "run_in": "r²SCAN+D3", "by_quantity": ["Debye temperature, longitudinal speed of sound, transverse speed of sound: r²SCAN+D3, from the elastic constants"], "in_general": "The elastic constants, from strained cells in the ground state's own method, give the speeds and the Debye temperature. Cahill's model gives the conductivity of a glass, and Slack's formula a rough one for the crystal, with no scattering calculated and the anharmonicity guessed from Poisson's ratio. In our test on 51 measured crystals, with r²SCAN's elastic constants, Slack's was typically off by a factor of 2.6, either way. The ground state's own program gives the stresses. Our own scripts fit the elastic constants to them, and apply the published formulas."}, "values": {"longitudinal_sound_speed_of_a_polycrystal_in_km/s": 3.63, "shear_sound_speed_of_a_polycrystal_in_km/s": 2.1, "Debye_mean_of_the_sound_speeds_in_km/s": 2.3, "highest_sound_speed_in_any_direction_in_km/s": 4.02, "lowest_sound_speed_in_any_direction_in_km/s": 1.82, "acoustic_impedance_of_a_polycrystal_in_MRayl": 12.1, "Debye_temperature_from_the_elastic_constants_in_K": 233, "least_lattice_thermal_conductivity_at_300_K_by_Cahill's_model_in_W/(m_K)": 0.48, "lattice_thermal_conductivity_at_300_K_by_Slack's_formula_in_W/(m_K)": 5.8}, "structure": {"cell": {"a": 5.887}, "sites": [["Na", "4a", 0, 0, 0], ["Br", "4b", 0.5, 0.5, 0.5]], "relaxed_in": "r²SCAN+D3", "starting_structure": "a measured one from the Crystallography Open Database"}, "notes_on_the_results": {"notes": ["Sound, from the elastic constants by the DFT code's r²SCAN+D3: in a polycrystal 3.63 km/s lengthwise and 2.10 in shear, from a bulk modulus of 24.4 GPa, a shear modulus of 14.7 GPa and a density of 3.35 g/cm³. Its acoustic impedance is 12.1 MRayl.", "The three waves' speeds in km/s are 4.02, 1.82 and 1.82 along a. Over all directions they range from 1.82 to 4.02.", "Debye temperature: 233 K, from a mean speed of 2.30 km/s, which is over the single crystal's directions and weights the slowest waves most.", "Cahill's model gives 0.48 W/(m K) at 300 K for the conductivity that its lattice would have as a glass, which is roughly the least that it could have.", "Slack's formula gives 5.8 W/(m K) at 300 K, for 2 atoms in the primitive cell and a Grüneisen parameter of 1.49, which is only guessed from Poisson's ratio, 0.25. No scattering of phonons was calculated."]}, "run_times": {"this_calculation": ["r²SCAN+D3 relaxation in a fixed cell for the elastic constants, 2 runs (2 atoms, 7×7×7 k-mesh, 1 step): 3 s each on 4 vCPUs (Intel Xeon)."]}}